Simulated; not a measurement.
{"step": "TiCl2* + H* → TiCl* + HCl*", "face": "TiN(100)", "about": "Part of a network of reactions for the thermal atomic layer deposition of TiN on itself. The slab was cut from the crystal at rev-vdW-DF2's lattice (a = 4.230 Å), and is 6.4 Å thick, with its lowest 50% of atoms held and N and Ti outermost. In rev-vdW-DF2 it had the lowest surface energy of 6 endings with the film's own formula, of 6 low-index faces that aren't polar, each in its smallest cell. In rev-vdW-DF2's tests of this slab with Cl, CO and an adatom, a finer k-mesh than the energies' moved an energy of adsorption by up to 0.03 eV (1.4%), a wider cell (where the site was the same) by 0.010 eV (0.5%), and more held layers by 0.12 eV (6.2%), where the percentages are of those energies' mean size. Its low work function can bring the program's warning of density in the vacuum, but 7.5 Å more vacuum moved the energies of NH₃, NH₂ and Br by under 0.001 eV (0.1% of their binding). Vibrations are taken on a rigid slab, so by the reduced mass the stretch of a bond to one of its N, other than H's, can be a quarter or more too low.", "method": "Plane-wave PAW DFT in our DFT code. rev-vdW-DF2 made the structures and vibrations, from starts that learned potentials proposed, and r²SCAN+rVV10, optB88-vdW and RPBE are single points on those structures. optB88-vdW is close kin to rev-vdW-DF2, so their agreement shows little, and RPBE has no dispersion, so it binds large fragments too weakly. A star marks what is adsorbed. Each fragment is alone in its cell on a clean face, where a film that grows is crowded and rough. Energies are electronic, with no zero-point energy unless they say so. The slab is Ti48N48, with its lowest 48 atoms held, in a cell of 1.07 nm² by 25 Å, with a dipole correction. Its k-mesh is 2×2 shifted for structures and 3×3 for energies, which are extrapolated from a Gaussian smearing of 0.2 eV. Each energy had a search for lower electronic states. rev-vdW-DF2's also tested for a magnet, and the other methods have spin only where it found one. Wavenumbers are with the slab held still, so by the reduced mass the stretch of a bond to one of its atoms is too low, by up to about half where that atom is much the lighter. Reactants and products are each at their lowest found, and apart, from runs that aren't among those timed here. Atoms count as bonded within 1.22 times the sum of their covalent radii plus 0.1 Å, and hollows of different stacking aren't told apart.", "search": "The learned potential PET-MAD began 18 scans and 40 guesses with the bonds half made, and refined the lowest, which it also tried at 24 other places. Another learned potential climbed from 32 copies of the lowest tops. DFT tried 2 of the lowest paths, and a lower one may exist. Moves between sites and conformers are taken to be faster than the step. One calculator jumped between all these structures, which is the likely cause of any warning on its trajectory's energy.", "known_errors": ["Against 15 barriers of small molecules on Ru, Rh, Ir and NiAl, derived from measurements (three are those of functionals that match molecular beams, one of them RPBE), the mean absolute error was 0.41 eV (46% of the mean size) in rev-vdW-DF2, 0.50 (55%) in r²SCAN+rVV10, 0.35 (39%) in optB88-vdW and 0.16 (18%) in RPBE. On average rev-vdW-DF2 put the 7 from the gas 0.56 eV (77%) too low, the 5 splittings on the surface 0.29 eV (31%) too low and the 3 recombinations 0.28 eV (22%) too high. In rev-vdW-DF2, 29 differences between them of over 0.2 eV (0.87 on average) were 58% off, and 86% had the right sign. So rev-vdW-DF2 missed our pass mark (0.2 eV and 25%, with differences under 50% off and 85% right in sign). RPBE met it. Trends between faces are barely tested. No measured case had a halogen, a precursor or a large ligand, or was on Mo or a silicide.", "In all 26 whole reactions that were checked against tabulated enthalpies (of metal halides, carbonyls and RuO₄), all four methods put the way from the gaseous precursor to the film too far uphill, by a mean 1.6 to 1.9 eV a molecule (47% to 57% of the mean size). Their spread doesn't show this error, and how it's shared among the steps is unknown.", "A random 162 steps were searched again on PET-MAD alone, about three times as hard and from another seed. In rev-vdW-DF2 its top was over 0.1 eV lower (about 14% of a typical barrier) in 24, and that much higher in 11. Only 10 of the lower ones were converged saddles that lead to the products, and those were at most 0.5 eV lower.", "As a test of the program alone, VASP made r²SCAN+rVV10 single points on the same structures for 1099 steps of smaller fragments without spin. Its barriers differed from our DFT code's by a mean 0.004 eV (0.6% of their mean size), and by at most 0.03."], "outcome": "The top is a saddle that was converged on DFT's forces, with a negative curvature along its mode. DFT relaxations from its two sides gave the structures before and after it. Those could stop at 0.05 eV/Å, so either may be a shelf and no true minimum. It's the highest point of a path of several stages, not all of which DFT followed.", "top_above_the_reactants_eV": {"rev-vdW-DF2": 2.73, "r²SCAN+rVV10": 2.96, "optB88-vdW": 2.82, "RPBE": 2.47, "range": "0.49 eV, 18% of their mean size (0.23 eV without RPBE)"}, "rates": {"about": "By transition-state theory, at kT/h over the highest in free energy of the top and the two sides, with no tunnelling, diffusion or count of equivalent paths. Where two fragments meet, a constant is per site, and is to be multiplied by both coverages. The adsorbate's atoms vibrate harmonically on a rigid slab, with imaginary modes and those under 50 cm⁻¹ raised to that, which understates the entropy of what is loosely bound.", "°C": [200, 300, 400], "forward": {"rev-vdW-DF2_zero_point_change_to_the_top_eV": 0.01, "rev-vdW-DF2_prefactor_over_the_top_at_300_°C_per_s": "1.7e+14", "log10_rate_constant_per_s": {"rev-vdW-DF2": [-15.0, -9.8, -6.2], "r²SCAN+rVV10": [-17.5, -11.9, -7.9], "optB88-vdW": [-16.0, -10.6, -6.9], "RPBE": [-12.2, -7.5, -4.2], "range": [5.3, 4.4, 3.7], "range_without_RPBE": [2.5, 2.1, 1.7]}}}, "in_rev-vdW-DF2": {"apart": {"TiCl2*": "Ti to 1 N and 4 Ti; Cl to 1 Ti (×2)", "H*": "H to 1 Ti", "TiCl*": "Ti to 1 N and 4 Ti; Cl to 1 Ti"}, "along_the_path": {"before": {"eV_against_the_top_on_the_structures_mesh": -0.36, "parting_Ti1–Cl3_Å": 2.41, "forming_Cl3–H4_Å": 1.41, "bonded": "Ti to 1 N and 4 Ti; Cl to 1 Ti"}, "top": {"eV_against_the_top_on_the_structures_mesh": 0.0, "parting_Ti1–Cl3_Å": 3.53, "forming_Cl3–H4_Å": 1.3, "bonded": "Ti to 1 N and 4 Ti; Cl to 1 Ti"}, "after": {"eV_against_the_top_on_the_structures_mesh": -0.26, "parting_Ti1–Cl3_Å": 5.16, "forming_Cl3–H4_Å": 1.31, "bonded": "Ti to 1 N and 4 Ti; Cl to 1 Ti (×2)"}}, "at_the_top": {"bonds_to_the_slab_Å": {"Ti1–N(s)": [1.86], "Ti1–Ti(s)": [2.88, 2.89, 2.96, 2.98], "Cl2–Ti(s)": [2.71]}, "own_bonds_Å": {"Ti1–Cl2": 2.33, "Cl3–H4": 1.3}, "bader_charge_e": 0.13, "bader_charges_e": {"Ti1": 0.92, "Cl2": -0.72, "Cl3": -0.33, "H4": 0.26}, "work_function_eV": {"clean": 3.17, "with_it": 3.21}, "d_band_centre_of_the_bonded_atoms_when_clean_eV": 0.79, "moment_of_the_cell_μB": 1.26, "largest_move_of_a_slab_atom_Å": 0.13, "wavenumbers_cm-1": "47i 10 54 70 74 91 114 161 233 299 358 2694", "structure_Å": "Ti1 0.00 0.00 1.84; Cl2 -0.51 2.12 2.66; Cl3 2.40 -2.19 3.21; H4 2.75 -2.63 4.39; Ti(s) 0.35 -2.20 -0.10; Ti(s) -0.50 2.13 -0.05; Ti(s) 2.09 0.41 -0.09; Ti(s) -2.22 -0.47 -0.09; N(s) -0.07 -0.04 -0.02"}}, "notes": ["HCl* has no energy, as it relaxed to Cl* + H*."], "doubts": ["Some of these results are doubtful; see the notes after them."], "notes_on_the_results": {"doubts": ["No minimum was found for HCl on this face, so the barrier leaves out the products. With HCl as a gas they lie 2.94 eV above the reactants in rev-vdW-DF2, and 0.21 eV above this top, so freeing it takes at least that much more."]}, "run_times": ["a search for a fragment's poses with the learned potential PET-MAD (99 atoms): 642 s on 16 vCPUs (Intel Xeon).", "a search for a step's saddles with the learned potential PET-MAD (100 atoms): 1,583 s on 16 vCPUs (AMD EPYC).", "rev-vdW-DF2 search for a saddle and its ends in our DFT code, with the learned potential PET-MAD choosing the steps, 2 runs (100 atoms): 495 to 6,603 s each on 16 vCPUs (AMD EPYC, Intel Xeon).", "rev-vdW-DF2 relaxation of a slab in our DFT code (96 atoms): 72 s on 16 vCPUs (Intel Xeon).", "rev-vdW-DF2 single point on a slab in our DFT code, with a search for lower electronic states, 3 runs (96 to 100 atoms): 53 to 339 s each on 16 vCPUs (AMD EPYC, Intel Xeon).", "r²SCAN+rVV10 single point on a slab in our DFT code, with a search for lower electronic states, 2 runs (96 to 100 atoms): 141 to 873 s each on 16 vCPUs (AMD EPYC).", "optB88-vdW single point on a slab in our DFT code, with a search for lower electronic states, 2 runs (96 to 100 atoms): 53 to 441 s each on 16 vCPUs (AMD EPYC, Intel Xeon).", "RPBE single point on a slab in our DFT code, with a search for lower electronic states, 2 runs (96 to 100 atoms): 125 to 226 s each on 16 vCPUs (AMD EPYC, Intel Xeon).", "searches for saddles and their ends with a learned potential, and not DFT (100 atoms): 19 s on one shared H100.", "rev-vdW-DF2 force constants of an adsorbate by finite differences in our DFT code (100 atoms): 674 s on 16 vCPUs (AMD EPYC)."]}